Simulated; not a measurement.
{"formula": "YMg3Au2", "space_group": "Pmc2_1", "property": "orbital make-up of the electronic states", "method": {"name": "r²SCAN, with Löwdin's projections of the states", "program": "our DFT code", "known_error": "In our tests on 61 crystals, our DFT code and VASP agreed within 0.05 eV on a centre and 1 point on a share nine times in ten, but another choice of orbitals often changes a share by 10 to 60% of itself, and typically moves a centre by 0.1 eV, or by 0.3 for an early metal's d and 0.7 for a metal's p."}, "notes": ["Our DFT code projects the states on free atoms' orbitals, made orthogonal by Löwdin's method, and our own script averages over energy, so counts and shares are approximate.", "A shell's centre is the mean energy of the middle 80% of its filled states, over all its element's atoms, and its marks are the means around their 10% and 90% points. Its count includes its share of the bonds, so a formally empty shell has one too.", "Energies are from the Fermi level, and states are counted down to −12 eV, or −17 for Y 4d. A shell may have gaps between its marks, so its centre is a mean and needn't be a level. Weight in a distant band can pull a mark far out, and the centre too.", "Densities of states are of both spins, and are converged to about 5%, except beside narrow peaks and in dips. Those at the Fermi level are averaged over about 0.1 eV, so beside a steep edge they take in its tail.", "The d shell of Y is wide enough to take in part of the neighbours' states, so its weight in the filled states and at the Fermi level can be too high.", "These states are calculated without spin–orbit coupling, which would split Au 5d."], "caution": "Some of these results are doubtful; see the notes after them.", "values": {"filled_shells": {"Y 4d": {"electrons_per_atom": 2.4, "centre_eV": -2.29, "lower_mark_eV": -5.6, "upper_mark_eV": -0.2}, "Au 5d": {"electrons_per_atom": 9.7, "centre_eV": -5.23, "lower_mark_eV": -5.7, "upper_mark_eV": -4.8}}, "states_at_the_fermi_level_per_eV_per_atom": 0.46, "mean_states_per_eV_per_atom_in_ranges_from_the_fermi_level": {"−1.5 to 0 eV": 0.4, "−0.3 to 0 eV": 0.46, "0 to 0.3 eV": 0.47, "0 to 1.5 eV": 0.49}, "shares_at_the_fermi_level_percent": {"Y 4d": 37, "Au 5d": 4, "the rest": 59}, "states_at_the_fermi_level_per_eV_per_atom_of_its_element": {"Y 4d": 1.01, "Au 5d": 0.052}}, "structure": {"cell": {"a": 4.245, "b": 8.43, "c": 7.138}, "sites": [["Y", "2a", 0, 0.0831, 0], ["Mg", "2a", 0, 0.3189, 0.3886], ["Mg", "2b", 0.5, 0.1998, 0.669], ["Mg", "2b", 0.5, 0.4198, 0.0605], ["Au", "2a", 0, 0.3799, 0.7695], ["Au", "2b", 0.5, 0.1217, 0.2884]], "relaxed_in": "r²SCAN", "starting_structure": "a calculated one from the Alexandria database"}, "ground_state": {"method": "r²SCAN", "program": "our DFT code", "energy_above_hull_meV_per_atom": 3, "magnetic_order": "none"}, "notes_on_the_results": {"notes": ["Within 1.5 eV of the Fermi level the density of states, per eV and atom and averaged over about 0.1 eV, is highest (0.63) at +0.40 eV. Within 1.5 eV of the Fermi level it is lowest (0.29) at the lower end of that range.", "The rest of the states lies in shells that aren't named, such as most elements' outer s, or in no orbital, as between the atoms. At the Fermi level it is so large that the named shells are a poor description. Most metals' empty p shells aren't projected on, so their neighbours' counts and shares take in part of that weight."]}, "run_times": {"this_property": ["Our DFT code, r²SCAN single point with density of states (12 atoms, 225 k-points, 1,152-point k-mesh for the density of states): 76 s on 16 vCPUs (AMD EPYC)."]}}